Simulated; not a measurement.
{"formula": "SrScAs", "space_group": "P4/nmm", "property": "a calculation that gave no result", "of": {"calculation": "magnetocrystalline anisotropy", "settings": {"functional": "r2SCAN", "self-consistent": false}}, "method": {"name": "magnetocrystalline anisotropy, for the crystal as relaxed in r²SCAN+rVV10", "program": "dft"}, "notes": ["The remaining notes are on the crystal's structure and ground state.", "r²SCAN+rVV10 can give a metal moments that are too large, or that the real one lacks, and can choose the wrong order."], "structure": {"origin_choice": 2, "cell": {"a": 4.257, "c": 9.709}, "sites": [["Sr", "2c", 0.25, 0.25, 0.3183], ["Sc", "2a", 0.75, 0.25, 0], ["As", "2c", 0.25, 0.25, 0.8144]], "relaxed_in": "r²SCAN+rVV10", "starting_structure": "a calculated one from the Alexandria database"}, "ground_state": {"method": "r²SCAN+rVV10", "program": "dft", "energy_above_hull_meV_per_atom": 86, "magnetic_order": "ferromagnetic"}, "notes_on_the_results": {"notes": ["The anisotropy is not settled, since the spins' response to spin–orbit coupling could not be solved."]}, "run_times": {"this_calculation": ["r²SCAN single point with force-theorem magnetic anisotropy, stopped by an error (6 atoms, 216 k-points, spin-polarised): 71 s on 16 vCPUs (Intel Xeon)."]}}